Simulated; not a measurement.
{"formula": "Y2Pt8B", "space_group": "Amm2", "property": "relaxed structure and formation energy", "method": {"name": "r²SCAN", "program": "our DFT code", "known_error": "On alloys and other crystals with few anions or none in our tests, it missed measured formation enthalpies by 0.05 eV per atom and volumes by 1.5% on average. Its competing phases and elements may have used any of our builds. Put on one zero, their energies agreed within 0.13 meV per atom in nine of ten, but about one magnetic run in fifty ended in another state."}, "notes": ["A learned potential took the relaxation's first steps, and DFT finished it. No distortion of lower symmetry was looked for, except any that an order of spins or orbitals brings, so the crystal may be unstable against one.", "The values with spin–orbit coupling rest on a further run, with no atom moved. All the others leave it out. In our tests on six compounds, our DFT code and VASP differed by 0.01 eV per atom on average in the coupling's effect on the formation energy.", "The hull is built from a list of measured and predicted phases of these elements, in the same method. Most of those were relaxed by a learned potential and then loosely by DFT, which in a few left the potential's cell as it was.", "In our tests the cohesive energies of 22 transition metals missed by 0.4 eV per atom on average, and a compound carries its elements' errors in proportion.", "The states at the Fermi level are averaged over about 0.1 eV.", "A label such as Pt1 counts that element's sites, in the structure's order.", "The formation energy is relative to hcp Y (ferromagnetic in r²SCAN, unlike the real metal; the moments lower that metal by about 40 meV per Y atom), fcc Pt and α-rhombohedral B.", "Our list of phases has no other structure of this formula, so none was compared."], "structure": {"cell": {"a": 4.253, "b": 16.717, "c": 5.305}, "sites": [["Y", "4d", 0, 0.1189, 0], ["Pt", "2a", 0, 0, 0.4446], ["Pt", "2b", 0.5, 0, 0.8511], ["Pt", "4d", 0, 0.1976, 0.4974], ["Pt", "4e", 0.5, 0.1037, 0.4547], ["Pt", "4e", 0.5, 0.2434, 0.759], ["B", "2b", 0.5, 0, 0.2345]], "relaxed_in": "r²SCAN", "before_relaxation": {"source": "a calculated one, made by putting other elements into a structure from the Materials Project or the Crystallography Open Database and relaxing it with the learned potential PET-OMat", "space_group": "Amm2", "cell": {"a": 4.292, "b": 16.956, "c": 5.282}, "sites": [["Y", "4d", 0, 0.1193, 0], ["Pt", "2a", 0, 0, 0.4786], ["Pt", "2b", 0.5, 0, 0.8783], ["Pt", "4d", 0, 0.1979, 0.4977], ["Pt", "4e", 0.5, 0.1037, 0.4752], ["Pt", "4e", 0.5, 0.2486, 0.748], ["B", "2b", 0.5, 0, 0.2651]]}}, "values": {"formation_energy_eV_per_atom": -0.857, "energy_above_hull_meV_per_atom": 32, "cohesive_energy_eV_per_atom": 6.3, "band_gap_eV": 0.0, "states_at_fermi_level_per_eV_per_atom": 0.4, "unenhanced_sommerfeld_coefficient_mJ_per_K2_per_mol_of_atoms": 0.95, "density_g_per_cm3": 15.4, "volume_Å3_per_atom": 17.14, "magnetic_order": "none", "formation_energy_with_spin_orbit_eV_per_atom": -0.824, "band_gap_with_spin_orbit_eV": 0.0, "states_at_fermi_level_with_spin_orbit_per_eV_per_atom": 0.42, "dimensions_of_bonding": 3, "is_polar": true, "nearest_neighbours_Å": {"Pt–B": 2.03, "Pt–Pt": 2.65, "Y–Pt": 2.95}, "neighbours": {"Y": "15 Pt at 2.95 to 3.60 Å and 2 B at 3.17 Å", "Pt1": "2 B at 2.40 Å (125° apart), 8 Pt (4 at 2.74, 2 at 3.03 and 2 at 3.32 Å) and 4 Y (2 at 3.08 and 2 at 3.55 Å)", "Pt2": "1 B at 2.03 Å, 4 Pt (2 at 2.73 and 2 at 3.03 Å) and 4 Y at 3.02 Å", "Pt3": "9 Pt (6 at 2.65 to 2.66 and 3 at 3.18 to 3.32 Å) and 3 Y (1 at 2.95, 1 at 2.97 and 1 at 3.07 Å)", "Pt4": "1 B at 2.09 Å, 7 Pt at 2.65 to 2.84 Å and 2 Y at 3.23 Å", "Pt5": "8 Pt at 2.65 to 2.84 Å and 4 Y (2 at 3.24 and 2 at 3.42 Å) [distorted icosahedron]", "B": "5 Pt (1 at 2.03, 2 at 2.09 and 2 at 2.40 Å) and 4 Y at 3.17 Å"}, "shortest_distances_of_other_pairs_Å": {"Y–Y": 3.98}, "lowest_mixture_of_other_formulas": [{"formula": "YPt3", "space_group": "Pm-3m", "share_of_atoms": 0.455, "formation_energy_eV_per_atom": -1.057, "structure_is_from": "the Materials Project"}, {"formula": "YPt6B2", "space_group": "P6/mmm", "share_of_atoms": 0.409, "formation_energy_eV_per_atom": -0.752, "structure_is_by_analogy": true}, {"formula": "YPt5", "space_group": "P6/mmm", "share_of_atoms": 0.136, "formation_energy_eV_per_atom": -0.741, "structure_is_by_analogy": true}], "energy_above_that_mixture_meV_per_atom": 32}, "notes_on_the_results": {"notes": ["No lower state came from starting with parallel spins."]}, "run_times": {"relaxation_and_ground_state": ["The learned potential PET-MAD, first guess at the structure, which DFT may not use (11 atoms): 13 s on 4 vCPUs (AMD EPYC).", "Our DFT code, r²SCAN single point, 5 runs (11 atoms): from 17 s (48 k-points, spin-polarised) to 44 s (480 k-points) on 4 vCPUs (AMD EPYC), summing to 2.4 min.", "Our DFT code, r²SCAN relaxation, 2 runs (11 atoms): 20 s (224 k-points, 6 steps) and 21 s (480 k-points, 4 steps) on 16 vCPUs (AMD EPYC).", "Our DFT code, r²SCAN single point with band energies (11 atoms, 240 k-points, bands at 220 k-points): 18 s on 16 vCPUs (AMD EPYC).", "Our DFT code, r²SCAN single point with density of states (11 atoms, 96 k-points, 768-point k-mesh for the density of states): 20 s on 16 vCPUs (AMD EPYC).", "Our DFT code, r²SCAN+SOC single point with density of states (11 atoms, 96 k-points, 768-point k-mesh for the density of states): 41 s on 16 vCPUs (AMD EPYC).", "Together these used 43 vCPU-minutes."]}}